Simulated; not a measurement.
{"formula": "PbSc2Se4", "space_group": "Pnma", "property": "refractive index and optical absorption", "method": {"name": "r²SCAN+rVV10 by independent particles, moved to HSE06's gap, without excitons, local fields, phonons or spin–orbit coupling", "program": "dft", "known_error": "In our tests on 54 crystals with direct gaps over 1.2 eV, it missed the refractive index measured below the gap by 3% on average, while Abbe numbers were about a quarter too high, and absorption near the edge was often only half the measured."}, "notes": ["If p, d or f levels of Pb form a band edge, spin–orbit coupling mixes them, which can brighten a weak or forbidden transition, though not one that parity forbids, and can shrink the spread between polarisations.", "The onsets share the error of HSE06's gap. In our tests on 56 compounds of Tl, Pb or Bi, HSE06 without spin–orbit coupling missed the measured gap by 0.5 eV on average, and was usually too wide.", "The remaining notes are on the crystal's structure and ground state.", "Without spin–orbit coupling, the gap in r²SCAN+rVV10 of a compound of Pb, Bi or Po can be far wider than the real one, as it is in PbTe and Bi₂Te₃.", "With spin–orbit coupling a gap in r²SCAN+rVV10 is usually too narrow, so it needn't be nearer the real one than the gap without."], "caution": "Some of these results are doubtful; see the notes after them.", "structure": {"cell": {"a": 12.262, "b": 3.907, "c": 14.242}, "sites": [["Pb", "4c", 0.2458, 0.25, 0.1767], ["Sc", "4c", 0.0543, 0.25, 0.388], ["Sc", "4c", 0.0838, 0.25, 0.9072], ["Se", "4c", 0.0914, 0.25, 0.5721], ["Se", "4c", 0.2979, 0.25, 0.843], ["Se", "4c", 0.3766, 0.25, 0.5329], ["Se", "4c", 0.4642, 0.25, 0.2846]], "relaxed_in": "r²SCAN+rVV10", "starting_structure": "a calculated one from the Materials Project"}, "values": {"refractive_index_at_long_wavelengths": 3.03, "electronic_permittivity": 9.21, "refractive_index_at_589_nm": 3.45, "refractive_index_at_589_nm_by_polarisation": {"along a": 3.41, "along b": 3.44, "along c": 3.49}, "birefringence_at_long_wavelengths": 0.05, "birefringence_at_589_nm": 0.077, "abbe_number": null, "onset_of_direct_absorption_at_1_per_μm_eV": 2.52, "onset_above_band_gap_eV": 0.54, "onset_of_direct_absorption_at_10_per_μm_eV": 2.89, "direct_absorption_at_589_nm_per_μm": 0, "efficiency_of_an_ideal_solar_cell_0.5_μm_thick_by_direct_absorption_percent": 9.9}, "ground_state": {"method": "r²SCAN+rVV10", "program": "dft", "energy_above_hull_meV_per_atom": 5, "magnetic_order": "none"}, "notes_on_the_results": {"notes": ["Every transition is moved up by 0.55 eV, which makes the least direct gap 2.20 eV, as in HSE06. The band gap in HSE06 is 1.99 eV, and without phonons nothing is absorbed between the two.", "The transition across r²SCAN+rVV10's least direct gap, at Γ, is forbidden or nearly so: its Kane energy 2|p|²/m is under 0.01 eV. The first transition at that point whose mean Kane energy is 1 eV or more lies 0.57 eV higher.", "Direct absorption that is under 1 per μm, but can still matter in a thick piece, begins at the least direct gap of 2.20 eV.", "Some polarisation reaches 1 per μm at 2.45 eV, and at 2.62 eV all of them do, a spread of 0.17 eV. By axis, it is first reached at 2.57 eV along a, 2.62 eV along b and 2.45 eV along c.", "Up to 9 eV, the mean ε₂, smoothed by 0.1 eV, has a peak of 19 at 3.6 eV.", "The mean index rises by 0.5023 from 656 to 486 nm, for an Abbe number of 4.9, which doesn't count, since the crystal absorbs at or near those wavelengths.", "Sunlight (AM1.5G) offers 14.9 mA/cm² above the band gap of 1.99 eV, of which a film 500 nm thick on a mirror, with no reflection at its front, absorbs 6.5 by direct transitions. With only the radiative loss of a perfect absorber with that gap, a film's efficiency would be 9.9%.", "Spin–orbit coupling, which is left out, narrows the least direct gap by 0.15 eV, and may move the onsets by as much. The absorption at 589 nm could then be much stronger.", "The remaining notes are on the crystal's structure and ground state.", "The ground state's band edges weren't searched for again with spin–orbit coupling, so its gap with that may be too wide."]}, "run_times": {"this_property": ["HSE06 single point with band energies (28 atoms, 12 k-points, bands at 4 k-points): 45 s on 32 vCPUs (Intel Xeon).", "r²SCAN+rVV10 single point with independent-particle optics (28 atoms, 24 k-points, 365 bands, k·p interpolation between the k-points): 3.2 min on 4 vCPUs (AMD EPYC).", "r²SCAN+rVV10 single point with independent-particle optics (28 atoms, 24 k-points, 1 k-point for the optics, 88 empty bands): 36 s on 16 vCPUs (AMD EPYC).", "Together these used 46 vCPU-minutes."]}}